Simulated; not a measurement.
{"formula": "Cs2SnI6", "space_group": "Fm-3m", "property": "electric field gradients and quadrupole couplings", "method": {"name": "r²SCAN+rVV10", "program": "dft", "known_error": "In our tests on 74 crystals, 83 quadrupole couplings of various elements lay typically 10% from the measured ones, and within 25% four times in five, though small ones can be far off."}, "notes": ["The gradients are for atoms at rest. Vzz is the tensor's principal value of largest size. A coupling is the size of eQVzz/h, for the isotope's tabulated quadrupole moment Q (Stone, IAEA, INDC(NDS)-0833, 2021).", "Spin–orbit coupling is left out, which can move the gradients at and beside Sn and I. In our tests it moved some heavy elements' by next to nothing, and Bi's in Bi₂Se₃ by over half."], "caution": "The crystal's structure or ground state is in some doubt; see the notes after the results.", "values": {"sites": {"Cs": {"Vzz_1e21_V_per_m2": 0.0}, "Sn": {"Vzz_1e21_V_per_m2": 0.0}, "I": {"Vzz_1e21_V_per_m2": 56.2, "asymmetry": 0.0, "Vzz_axis": "along ⟨100⟩ (towards a neighbouring Sn)", "isotope": "127I", "quadrupole_coupling_size_MHz": 934, "highest_NQR_line_MHz": 280}}}, "structure": {"cell": {"a": 11.613}, "sites": [["Cs", "8c", 0.25, 0.25, 0.25], ["Sn", "4a", 0, 0, 0], ["I", "24e", 0.2474, 0, 0]], "relaxed_in": "r²SCAN+rVV10", "starting_structure": "a measured one from the Crystallography Open Database"}, "ground_state": {"method": "r²SCAN+rVV10", "program": "dft", "energy_above_hull_meV_per_atom": 0, "magnetic_order": "none"}, "notes_on_the_results": {"notes": ["Among the atoms of I, Vzz lies along 3 different directions.", "By Löwdin's projections, I's p orbital along the axis of Vzz holds 1.49 electrons, and the two across it 1.87 each on average. These counts move charge from anions to cations, so they compare only between sites with like neighbours, and to about 0.03 electron. In our tests such counts followed large changes of a gradient, but not always those of about 10%.", "The remaining notes are on the crystal's structure and ground state.", "In r²SCAN+rVV10, a gap as narrow as this crystal's is often half the real one, or less."]}, "run_times": {"this_property": ["r²SCAN+rVV10 single point with electric field gradients (9 atoms, 5×5×5 k-mesh): 16 s on 4 vCPUs (AMD EPYC).", "r²SCAN+rVV10 single point (9 atoms, 5×5×5 k-mesh): 17 s on 4 vCPUs (AMD EPYC).", "Together these used 2.2 vCPU-minutes."]}}